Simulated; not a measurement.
{"material": "amorphous Hf₇₃Al₂₇ oxide", "nominal_atomic_percent": {"Al": 9.42, "Hf": 25.48, "O": 65.1}, "how_its_cells_were_made": "The learned potential PET-MAD-S 1.6 cooled 6 melts of about 102 atoms (starting temperature 4000 to 4500 K) at 88 to 98 K/ps, with its pressure corrected to DFT's, to 45% of their starting temperature, and then to 300 K in a few ps. VASP, in r²SCAN+rVV10 without spin, then relaxed each glass's atoms and volume at 0 K. Springs kept the hot anions from pairing. So fast a quench leaves more disorder than a real glass has, and the composition may really crystallise or unmix.", "cell": "Number 1 of 6. One cell's values scatter about the glass's.", "atoms_in_the_cell": {"Al": 10, "Hf": 26, "O": 67}, "structure": {"method": "A learned potential's quench, last relaxed in r²SCAN+rVV10 by our DFT code.", "cubic_cell_side_angstrom": 10.656, "positions_angstrom": {"Al": [[6.07, 9.98, 3.76], [7.94, 1.3, 4.53], [0.87, 4.32, 7.49], [0.9, 6.69, 5.15], [7.55, 10.47, 9.81], [4.39, 1.47, 4.39], [4.82, 5.26, 6.91], [10.18, 6.26, 9.29], [6.41, 7.76, 5.72], [8.97, 0.67, 1.97]], "Hf": [[5.22, 3.54, 9.34], [1.21, 1.18, 10.12], [1.08, 2.97, 1.98], [6.36, 6.99, 2.31], [4.12, 4.71, 1.67], [3.9, 7.1, 4.61], [8.87, 2.76, 10.26], [3.01, 1.33, 7.0], [6.56, 2.61, 2.07], [6.72, 7.26, 9.32], [3.0, 9.89, 2.03], [1.47, 8.89, 7.19], [9.65, 3.44, 5.23], [5.98, 10.55, 7.23], [0.82, 0.58, 4.45], [4.02, 9.44, 9.7], [9.1, 8.39, 3.61], [3.04, 6.24, 9.49], [9.79, 1.13, 7.55], [1.47, 6.95, 2.21], [10.19, 8.88, 0.09], [9.02, 5.43, 1.3], [2.32, 3.96, 4.85], [6.44, 4.44, 4.62], [7.88, 4.56, 7.63], [9.02, 8.35, 7.28]], "O": [[4.78, 7.51, 9.52], [2.37, 7.5, 5.94], [2.15, 5.92, 3.94], [4.26, 2.09, 8.49], [10.51, 8.02, 8.85], [7.02, 8.76, 2.9], [6.08, 4.01, 6.61], [0.59, 3.15, 3.98], [8.15, 3.58, 1.3], [7.21, 0.8, 2.85], [5.2, 8.77, 4.82], [10.22, 9.93, 7.08], [9.29, 9.59, 1.81], [2.04, 10.34, 5.88], [5.19, 2.86, 0.67], [9.52, 1.12, 3.67], [8.43, 2.01, 6.14], [5.42, 2.72, 3.8], [6.82, 8.57, 7.39], [5.03, 6.92, 6.52], [1.58, 0.59, 8.25], [4.48, 9.03, 1.03], [8.22, 4.95, 5.63], [4.52, 5.1, 10.46], [10.43, 2.35, 9.07], [2.69, 8.32, 3.27], [4.9, 1.14, 6.04], [0.2, 1.77, 6.0], [6.2, 6.47, 4.38], [8.59, 6.5, 8.21], [2.87, 3.64, 2.79], [4.54, 0.15, 3.24], [1.97, 2.85, 0.22], [2.48, 8.18, 8.89], [4.05, 10.08, 7.7], [7.27, 3.05, 9.02], [2.73, 10.65, 0.06], [9.8, 3.87, 7.31], [8.14, 8.8, 9.85], [10.22, 1.81, 1.09], [10.23, 10.6, 9.86], [1.68, 0.84, 2.6], [0.12, 4.76, 1.9], [2.8, 1.94, 4.89], [7.15, 6.53, 0.48], [1.27, 8.72, 1.2], [4.38, 6.52, 2.56], [10.63, 7.55, 6.39], [8.31, 6.51, 2.8], [3.74, 4.89, 8.19], [0.71, 5.0, 5.78], [9.25, 4.76, 9.9], [4.15, 4.92, 5.22], [7.86, 1.05, 0.41], [7.91, 0.4, 8.15], [10.52, 9.53, 4.34], [6.27, 5.44, 8.56], [7.91, 3.12, 3.93], [8.18, 8.02, 5.39], [10.21, 6.83, 0.41], [2.16, 3.28, 6.91], [10.64, 7.06, 3.61], [5.87, 10.26, 9.4], [6.99, 10.6, 5.22], [1.08, 5.53, 8.74], [6.08, 4.69, 2.47], [2.45, 5.94, 0.77]]}}, "density": {"method": "The volume that VASP's r²SCAN+rVV10 gave after the learned potential's quench.", "known_error": "It was 4% from the measured density (root mean square) in 45 oxide glasses and dense films.", "g_per_cm3": 8.21}, "thermal_conductivity": {"method": "Calculated by the harmonic theory of Allen and Feldman, in r²SCAN+rVV10 without spin, by our plane-wave PAW DFT code. That relaxed the cell's atoms again at its volume, to 0.003 eV/Å, and found its force constants by perturbation theory, at 500 eV and Γ. They were interpolated to 4×4×4 wavevectors, with the long-ranged forces of the Born charges. A mode's diffusivity sums its couplings to the others by the heat flux, and we gave that sum's delta function a Gaussian's standard deviation of 1.2 meV, which is four spacings of the lower half of the modes. The modes have Bose–Einstein statistics, and the structure is frozen at every temperature. Anharmonicity, the long free paths of sound waves, any electrons' heat and a film's interfaces are left out.", "known_error": "It usually reads low, and it failed its check on films. For about 55 bulk oxide glasses at room temperature, it gave a median 0.8 of the measured value, and 0.65 to 1.1 for eight in ten. About a quarter of those were measured as diffusivities, which we multiplied by our own heat capacities. For 19 oxide and nitride films the median was 0.8 too, but that range was 0.5 to 1.6, and it predicted the changes between one laboratory's films no better than assuming none. In–Zn and In–Ga–Zn oxides read 0.45 to 0.75, and no oxide of Hf or Zr could be checked. Other temperatures are nearly unchecked, and the cold values can be much lower still, as Si₃N₄'s was at 100 K.", "at_300_k_w_per_m_k": 0.848, "along_x_y_and_z_at_300_k_w_per_m_k": [0.866, 0.797, 0.88], "by_temperature_w_per_m_k": {"100 K": 0.387, "150 K": 0.549, "200 K": 0.679, "250 K": 0.776, "300 K": 0.848, "400 K": 0.94, "500 K": 0.992, "600 K": 1.02}}, "dielectric_response": {"method": "Perturbation theory in r²SCAN+rVV10 by our DFT code, on a shifted 2×2×2 mesh, with the ions' part from the harmonic modes at Γ. One soft mode can dominate that part in a cell.", "known_error": "These weren't themselves checked against measurements. In 356 oxide cells both constants were a median 2% above those of a method in VASP, whose static constant erred by about 25% against measured oxides. That one was 1.6 to 1.8 times too high for five of nine films with much La or Zr, and only 0.4 to 0.6 of the four highest measured constants, those of Nb₂O₅, SrTa₂O₆, LaLuO₃ and a bismuth borate.", "electronic_dielectric_constant": 4.07, "static_dielectric_constant": 18.1, "mean_born_charges_e": {"Al": 2.96, "Hf": 4.92, "O": -2.35}}, "run_times": ["r²SCAN+rVV10 relaxation, perturbation theory with a field and Allen–Feldman sums in our DFT code (103 atoms): 789 s on 16 vCPUs (AMD EPYC)."]}